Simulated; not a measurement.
{"formula": "Ba2Pd2Zn", "space_group": "Immm", "property": "Bader charges", "method": {"name": "r²SCAN, with Bader's analysis of the density", "program": "our DFT code", "known_error": "In our tests on over 100 crystals, our DFT code's and VASP's mean charges of an element differed by 0.01 e in the median, and by about 0.3 e at most, in perchlorates, where our DFT code's match a calculation with all the electrons."}, "notes": ["A Bader charge is not an oxidation state: in a salt it's usually smaller, and in an alloy it also counts how the atoms share the space.", "Our own script averages the atoms' charges, and gives any maximum of the density on a bond between two like atoms of a non-metal or metalloid to those atoms.", "Electrons between the atoms, as in an electride, count as an atom's unless the density has a maximum there."], "values": {"mean_charges_e": {"Ba": 1.11, "Pd": -1.03, "Zn": -0.17}, "mean_basin_volumes_Å3": {"Ba": 28.3, "Pd": 27.3, "Zn": 22.1}}, "structure": {"cell": {"a": 4.542, "b": 5.991, "c": 9.802}, "sites": [["Ba", "4i", 0, 0, 0.3101], ["Pd", "4g", 0, 0.2326, 0], ["Zn", "2b", 0, 0.5, 0.5]], "relaxed_in": "r²SCAN", "starting_structure": "a calculated one, made by putting other elements into a structure from the Materials Project or the Crystallography Open Database and relaxing it with the learned potential PET-OMat"}, "ground_state": {"method": "r²SCAN", "program": "our DFT code", "energy_above_hull_meV_per_atom": 41, "magnetic_order": "none"}, "run_times": {"this_property": ["Our DFT code, r²SCAN single point with Bader charges (5 atoms, 784 k-points): 19 s on 4 vCPUs (AMD EPYC)."]}}